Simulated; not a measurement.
{"formula": "Rb2NbBr8", "space_group": "C2/m", "property": "relaxed structure and formation energy", "method": {"name": "r²SCAN+rVV10", "program": "dft"}, "notes": ["The hull is built from a list of measured and predicted phases of these elements, in the same method. Most of those were relaxed by a learned potential and then loosely by DFT, which in a few left the potential's cell as it was.", "In our tests the cohesive energies of 22 transition metals missed by 0.4 eV per atom on average, and a compound carries its elements' errors in proportion.", "The states at the Fermi level are averaged over about 0.1 eV.", "A label such as Br1 counts that element's sites, in the structure's order.", "The formation energy is relative to bcc Rb, bcc Nb and solid Br₂.", "Our list of phases has no other structure of this formula, so none was compared."], "caution": "Some of these results are doubtful; see the notes after them.", "values": {"formation_energy_eV_per_atom": -1.187, "energy_above_hull_meV_per_atom": 127, "cohesive_energy_eV_per_atom": 3.03, "band_gap_eV": 0.0, "states_at_fermi_level_per_eV_per_atom": 0.18, "unenhanced_sommerfeld_coefficient_mJ_per_K2_per_mol_of_atoms": 0.43, "density_g_per_cm3": 3.48, "volume_Å3_per_atom": 39.21, "magnetic_order": "none", "dimensions_of_bonding": 3, "is_polar": false, "nearest_neighbours_Å": {"Nb–Br": 2.52, "Br–Br": 2.91, "Rb–Br": 3.24}, "neighbours": {"Rb": "8 Br (6 at 3.24 to 3.50 and 2 at 4.14 Å)", "Nb": "6 Br (4 at 2.52 and 2 at 2.55 Å) [NbBr₆ octahedron]", "Br1": "1 Nb at 2.55 Å and 2 Rb at 3.49 and 3.50 Å", "Br2": "2 Br at 2.91 and 3.09 Å and 2 Rb at 3.24 and 3.30 Å", "Br3": "1 Nb at 2.52 Å and 2 Rb at 3.45 and 4.14 Å"}, "lowest_mixture_of_other_formulas": [{"formula": "RbNbBr6", "space_group": "C2/c", "share_of_atoms": 0.727, "formation_energy_eV_per_atom": -1.293, "structure_is_by_analogy": true}, {"formula": "RbBr3", "space_group": "Pnma", "share_of_atoms": 0.182, "formation_energy_eV_per_atom": -1.063, "structure_is_by_analogy": true}, {"formula": "RbBr", "space_group": "Pm-3m", "share_of_atoms": 0.091, "formation_energy_eV_per_atom": -1.985, "structure_is_from": "the Materials Project"}], "energy_above_that_mixture_meV_per_atom": 127}, "structure": {"cell": {"a": 14.118, "b": 10.592, "c": 5.985, "beta": 105.49}, "sites": [["Rb", "4i", 0.2891, 0, 0.9158], ["Nb", "2a", 0, 0, 0], ["Br", "4i", 0.1566, 0, 0.3336], ["Br", "4i", 0.4911, 0, 0.7369], ["Br", "8j", 0.0733, 0.1696, 0.8026]], "relaxed_in": "r²SCAN+rVV10", "before_relaxation": {"source": "a calculated one from the Alexandria database", "space_group": "C2/m", "cell": {"a": 14.345, "b": 11.607, "c": 6.106, "beta": 103.65}, "sites": [["Rb", "4i", 0.2895, 0, 0.8924], ["Nb", "2a", 0, 0, 0], ["Br", "4i", 0.1552, 0, 0.3151], ["Br", "4i", 0.4985, 0, 0.7421], ["Br", "8j", 0.0707, 0.1562, 0.7969]]}}, "notes_on_the_results": {"notes": ["DFT reaches this structure both by itself and after a learned potential has taken the relaxation's first steps. No distortion of lower symmetry was looked for, except any that an order of spins or orbitals brings, so the crystal may be unstable against one.", "The crystal's strongest bonds, judged by their lengths, formed layers before its relaxation, and now form a three-dimensional network. A bond that joins them, Rb–Br, has shortened from 4.66 to 4.14 Å.", "The RbBr in the mixture lies 3 meV per atom below its usual form, which is in space group Fm-3m (COD 9009737).", "No lower state came from starting with parallel spins.", "In our runs, under 1% of the halogen-rich crystals that began from a measured structure were metals without moments. So the real crystal may distort, split its valences or take moments, and have a gap, though HSE06 seldom opened one in such a metal's own structure."], "on_the_method": {"known_error": "On compounds with a large volume per atom in our tests, it missed measured formation enthalpies by 0.06 eV per atom and volumes by 1.7% on average. Its competing phases and elements may have used any of our builds. Put on one zero, their energies agreed within 0.13 meV per atom in nine of ten, but about one magnetic run in fifty ended in another state."}}, "run_times": {"relaxation_and_ground_state": ["The learned potential PET-MAD, first guess at the structure, which DFT may not use (11 atoms): 16 s on 4 vCPUs (AMD EPYC).", "r²SCAN+rVV10 single point, 3 runs (11 atoms): from 6 s (75 k-points, light settings) to 10 s (24 k-points, spin-polarised) on 4 vCPUs (AMD EPYC), summing to 26 s.", "r²SCAN+rVV10 single point, 2 runs (11 atoms, 75 k-points, spin-polarised, light settings): 4 to 5 s each on 16 vCPUs (AMD EPYC).", "r²SCAN+rVV10 relaxation, 4 runs (11 atoms): from 5 s (36 k-points, 2 steps) to 16 s (105 k-points, 8 steps) on 16 vCPUs, summing to 40 s.", "r²SCAN+rVV10 single point with band energies (11 atoms, 112 k-points, bands at 190 k-points): 8 s on 16 vCPUs (AMD EPYC).", "Together these used 18 vCPU-minutes."]}}